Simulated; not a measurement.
{"formula": "Ba2LaCu6", "space_group": "P6/mmm", "property": "optical response and colour of a metal", "method": {"name": "r²SCAN", "program": "dft", "known_error": "In our tests on 21 metals, its reflectance near 633 nm missed the measured one by 4 percentage points in the median, but by 19 to 28 in copper, TiN and AuAl₂, and in an earlier test by 38 in VN."}, "notes": ["The spectrum is that of independent particles, without local fields or spin–orbit coupling. The free electrons' damping isn't calculated, but taken as 0.1 eV. The transitions between bands are smeared by 0.1 eV, and their lifetimes, which would smooth peaks and dips, are left out.", "A reflectance is a flat surface's at normal incidence, and the colour is that of its mirror reflection in daylight. They and ε are means over polarisations. The film is free-standing and has that mean ε, and the sunlight is AM1.5G. The sphere is far smaller than the wavelength, and a value for a range is a mean over photon energy.", "r²SCAN puts the filled d bands of Cu too high, so any transitions from them begin too low, in a true metal by some tenths of an eV. r²SCAN misplaces the f levels of La, so the transitions from or to them are unreliable.", "The lowest plasmon is taken as the first energy at which ε₁ rises through zero with an ε₂ under 2, or under 5 if that zero is sharp. The strongest peak of energy loss can lie far higher."], "values": {"unscreened_plasma_energy_of_free_electrons_eV": 4.14, "least_unscreened_plasma_energy_over_polarisations_eV": 3.58, "polarisation_of_plasmon_and_onset": "across c", "lowest_plasmon_eV": 7.64, "interband_onset_eV": null, "reflectance_percent": {"450 nm": 49, "550 nm": 46, "633 nm": 55, "650 nm": 57}, "permittivity_at_633_nm": {"ε1": -5.9, "ε2": 11}, "interband_ε2": {"0.5 eV": 38, "0.75 eV": 29, "1 eV": 32, "1.25 eV": 28, "1.5 eV": 19, "2 eV": 10, "3 eV": 8.9, "5 eV": 3.6}, "plasmonic_quality_−ε1/ε2_at_633_nm": 0.54, "colour_CIELAB": {"L*": 75, "a*": 5, "b*": -1, "C*": 5}, "sunlight_absorbed_by_an_opaque_piece_percent": 41, "daylight_through_a_10_nm_film_percent": 38, "width_of_hyperbolic_range_eV": 0.0, "absorption_of_a_small_sphere_in_water_um2_per_um3": {"400 to 700 nm": 23, "700 to 1350 nm": 6.6}, "mean_interband_ε2_from_800_to_2500_nm": 29}, "structure": {"cell": {"a": 7.565, "c": 4.194}, "sites": [["Ba", "2c", "1/3", "2/3", 0], ["La", "1a", 0, 0, 0], ["Cu", "6k", 0.3249, 0, 0.5]], "relaxed_in": "r²SCAN", "starting_structure": "a guess, made by putting other elements into a known structure and scaling its cell"}, "ground_state": {"method": "r²SCAN", "program": "dft", "energy_above_hull_meV_per_atom": 80, "magnetic_order": "none"}, "notes_on_the_results": {"notes": ["The free electrons' plasma energy is 4.14 eV (4.4 across c and 3.6 along c). The plasmon is given for light polarised across c, where the crystal conducts best. With the transitions between bands, the lowest plasmon lies at 7.64 eV, where that polarisation's ε₁ rises through zero and ε₂, with the free electrons' part, is 1.8. By axis, the lowest plasmons are: 7.64 eV across c and none under 8 eV (a zero at 2.02 eV is too damped) along c.", "For light polarised across c, the ε₂ of the transitions between bands is already over 1 at 0.3 eV, the lowest energy that is looked at, so no onset is given. A clear window, in which it stays under 1 just above the plasmon, is looked for only where the plasmon lies under 5 eV.", "At 633 nm, by axis, ε is −8.4 + 12i across c and −0.86 + 7.6i along c. Depending on the polarisation, it reflects 63% across c and 40% along c, a contrast of 23 points.", "The absorption of a small sphere of it in water has no strong, clear peak between 0.5 and 5 eV, but rises to 126 μm² per μm³ by 5 eV. The sphere's plasmon needs ε₁ near −3.5 and a small ε₂.", "From 2.02 eV to 3.11 eV, ε₁ is negative for one polarisation and positive for another, and that is the widest of several such stretches. But to count as hyperbolic it has to be larger in size than ε₂ in both, and no such range is 0.05 eV wide. Within that stretch it comes nearest at 2.80 eV, where ε is −5.4 + 9.3i across c and 3.3 + 8.7i along c."]}, "run_times": {"this_property": ["r²SCAN single point with independent-particle optics (9 atoms, 396 k-points, 157 bands, k·p interpolation between the k-points): 99 s on 4 vCPUs (AMD EPYC)."]}}